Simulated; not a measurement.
{"formula": "Bi2MgTiO6", "space_group": "P2_1/c", "property": "refractive index and optical absorption", "method": {"name": "r²SCAN with spin–orbit coupling, by independent particles, with the shift that would give HSE06's gap without the coupling, and without excitons, local fields or phonons", "program": "dft", "known_error": "In our tests it missed 15 measured gaps of compounds of Tl, Pb or Bi by 0.4 eV on average, mostly too low, and eight refractive indices were 4% too high."}, "notes": ["Each transition is smeared by 0.1 eV, which limits how well an onset is placed.", "The onsets share the error of HSE06's gap. In our tests on 25 oxides of early transition metals to which it gave 2 to 4 eV, HSE06 missed the measured gap, mostly an edge of absorption, by 0.4 eV on average, and was usually too wide.", "The remaining notes are on the crystal's structure and ground state.", "With spin–orbit coupling a gap in r²SCAN is usually too narrow, so it needn't be nearer the real one than the gap without."], "structure": {"cell": {"a": 5.44, "b": 5.672, "c": 9.497, "beta": 124.65}, "sites": [["Bi", "4e", 0.2407, 0.0471, 0.7487], ["Mg", "2a", 0, 0, 0], ["Ti", "2d", 0.5, 0, 0.5], ["O", "4e", 0.1567, 0.1891, 0.4544], ["O", "4e", 0.2662, 0.7078, 0.4509], ["O", "4e", 0.3543, 0.0293, 0.2566]], "relaxed_in": "r²SCAN", "starting_structure": "a calculated one from the Alexandria database"}, "values": {"refractive_index_at_long_wavelengths": 2.54, "electronic_permittivity": 6.47, "refractive_index_at_589_nm": 2.7, "refractive_index_at_589_nm_by_polarisation": {"along b": 2.66, "perpendicular to the ab plane": 2.69, "along a": 2.74}, "birefringence_at_long_wavelengths": 0.063, "birefringence_at_589_nm": 0.077, "abbe_number": 13, "onset_of_direct_absorption_at_1_per_μm_eV": 3.36, "onset_above_band_gap_eV": 0.3, "onset_of_direct_absorption_at_10_per_μm_eV": 3.61, "direct_absorption_at_589_nm_per_μm": 0, "efficiency_of_an_ideal_solar_cell_0.5_μm_thick_by_direct_absorption_percent": 1.8}, "ground_state": {"method": "r²SCAN", "program": "dft", "energy_above_hull_meV_per_atom": 33, "magnetic_order": "none"}, "notes_on_the_results": {"notes": ["Every transition is moved up by 0.84 eV, which without the coupling would make the least direct gap 3.58 eV, as in HSE06. The coupling narrows r²SCAN's least direct gap by 0.28 eV, to 2.47 eV, which the shift makes 3.31 eV. It narrows r²SCAN's band gap by 0.32 eV, and the same change turns the 3.39 eV in HSE06 into 3.07 eV.", "Some polarisation reaches 1 per μm at 3.32 eV, and at 3.45 eV all of them do, a spread of 0.13 eV. The first polarisation lies perpendicular to the ab plane and the last along b, 90° apart.", "Up to 10 eV, the mean ε₂, smoothed by 0.1 eV, has peaks of 10 at 5.3 eV and 7.2 at 8.2 eV.", "Sunlight (AM1.5G) offers 1.5 mA/cm² above the band gap of 3.07 eV, of which a film 500 nm thick on a mirror, with no reflection at its front, absorbs 0.7 by direct transitions. With only the radiative loss of a perfect absorber with that gap, a film's efficiency would be 1.8%.", "Without the coupling, by the same functional and shift, absorption would reach 1 per μm at 3.71 eV, which is 0.32 eV above its band gap of 3.39 eV; the spread between polarisations would be 0.13 eV; the index at 589 nm would be 2.59; the Abbe number would be 16.6; a film's efficiency would be 0.6%.", "HSE06's own gap with the coupling is 2.94 eV, where this spectrum takes 3.07.", "The remaining notes are on the crystal's structure and ground state.", "Another structure of this formula, one from the Materials Project in space group R3, lies 19 meV per atom below the crystal.", "Without spin–orbit coupling, a wide gap in r²SCAN of an oxide of Bi is typically within about 10% of the measured edge of absorption."]}, "run_times": {"this_property": ["r²SCAN single point (20 atoms, 36 k-points): 7 s on 4 vCPUs (AMD EPYC).", "HSE06 single point with band energies (20 atoms, 40 k-points, bands at 7 k-points): 29 s on 16 vCPUs (AMD EPYC).", "r²SCAN+SOC single point with band energies (20 atoms, 36 k-points, with a search for the band edges over many further k-points): 15 s on 16 vCPUs (AMD EPYC).", "r²SCAN+SOC single point with independent-particle optics (20 atoms, 54 k-points, 1,458-point k-mesh for the optics, 306 bands): 12 min on 16 vCPUs (AMD EPYC).", "r²SCAN single point with independent-particle optics (20 atoms, 54 k-points, 1,458-point k-mesh for the optics, 153 bands): 70 s on 16 vCPUs (AMD EPYC).", "r²SCAN single point with independent-particle optics (20 atoms, 72 k-points, 36-point k-mesh for the optics, 153 bands, k·p interpolation between the k-points): 66 s on 4 vCPUs (AMD EPYC).", "Together these used 3.9 vCPU-hours."]}}